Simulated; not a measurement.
{"formula": "CaAg2RuF8", "space_group": "P2/m", "property": "altermagnetism and spin splitting", "method": {"name": "r²SCAN", "program": "dft", "known_error": "Its classing of a given order agreed with a second analysis for all 137 antiferromagnets in our tests, so it is as sure as the calculated order and structure."}, "notes": ["In the calculated order, spins are opposed in all of the Ru–Ru pairs at 4.36 Å and in none at 5.66 Å. The real crystal's pattern can be another.", "The remaining notes are on the crystal's structure and ground state.", "r²SCAN can choose the wrong magnetic order, or give one to a crystal that really has none."], "caution": "The crystal's structure or ground state is in some doubt; see the notes after the results.", "structure": {"cell": {"a": 4.362, "b": 7.057, "c": 5.662, "beta": 94.44}, "sites": [["Ag", "2i", 0, 0.2517, 0], ["Ca", "1g", 0.5, 0, 0.5], ["Ru", "1h", 0.5, 0.5, 0.5], ["F", "2m", 0.0698, 0, 0.2659], ["F", "2n", 0.1357, 0.5, 0.2971], ["F", "4o", 0.3849, 0.2872, 0.6996]], "relaxed_in": "r²SCAN", "starting_structure": "a calculated one from the Alexandria database"}, "values": {"is_altermagnet": false, "largest_spin_moment_within_a_sphere_μB": 1.11}, "ground_state": {"method": "r²SCAN", "program": "dft", "energy_above_hull_meV_per_atom": 64, "magnetic_order": "antiferromagnetic"}, "notes_on_the_results": {"notes": ["It isn't an altermagnet, since a translation takes one spin's atoms to the other's, which makes the two spins' bands the same at every k-point. None of the orders that were searched is one.", "The remaining notes are on the crystal's structure and ground state.", "The crystal's relaxation moved far from the starting structure.", "Without a U, the gap in r²SCAN of a compound with moments on an open d shell can be several times too narrow.", "The ground state leaves out spin–orbit coupling, which is strong on Ru, and can change or remove the moments, and with them the order and any gap."]}}